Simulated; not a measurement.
{"material": "Fm-3m Cu(100) on P4/mbm Hf₃Ge₂(100)", "family": "joints between two conductors", "design": {"substrate": "Hf3Ge2", "film": "Cu", "fit": 1}, "method": "One abrupt interface between two stoichiometric slabs in vacuum, at 0 K, with the film strained to the substrate. Indices are on the axes of each space group's standard setting. Each crystal was relaxed beforehand in r²SCAN+rVV10 in VASP. The learned potential PET-MAD ranked its faces and endings, and with D3 chose the arrangement, and but for magnetic metals and some other magnets set the film's thinning and inner displacements and each slab's far face, which DFT holds as they are. r²SCAN+rVV10 in our DFT code (PAW, 480 eV, dipole correction) relaxed up to 6 Å on each side of the interface, and the same atoms of each slab alone, for up to three pairs of endings. The values are those of the pair with the highest work of separation less the cost of its two cuts, which is the potential's less what the bare slabs gain in DFT.", "check_against_measurements": {"summary": "The works were compared with published values for 30 pairs. The 6 pairs of solid elements, whose values rest on estimated surface energies, were 0.27 J/m² off (root mean square), but the 24 of a metal on a carbide, nitride or boride, mostly measured as liquid drops and then raised by 28% (the median by which the solid metals' calculated surface energies exceed their liquids' measured surface tensions), were 1.3 J/m² too high on average, and their differences hardly beat predicting none (1.15 against 1.26 J/m²). The work functions of 41 faces, nearly all of elements, were 0.31 eV off, and 0.11 eV too low on average. Works between other compounds, and the distance, are unchecked. About a fifth of the library was added after this comparison: most of its magnets, ordered alloys and semimetals, every crystal of over 24 atoms, and those with Pr, Nd or a noble gas.", "properties": {"work of separation": {"bar": "missed, with an error in a change of 1.18 J/m², against a bar of 0.45 and 1.44 for predicting no change", "least_change_taken_as_resolved": "1.45 J/m²"}, "contact potential": {"bar": "missed, with an error in a change of 0.41 eV, against a bar of 0.30 and 0.82 for predicting no change", "least_change_taken_as_resolved": "0.45 eV"}}}, "warnings": ["Nothing tests how far the two crystals would react in time, or whether this interface could be grown. Other faces, endings or oxygen contents can give very different values."], "substrate": {"formula": "Hf3Ge2", "space_group": "P4/mbm", "lattice_lengths_A": [7.088, 7.088, 3.684], "face": "(100)", "cells_in_the_ending": 1, "outer_planes_before_relaxing": "Hf, HfGe at 1.1 Å, HfGe at 2.5 Å", "on_the_relaxed_bare_face": "each element's outermost atom lies at a depth of 0.0 Å for Hf and 0.8 Å for Ge", "bare_work_function_eV": 3.39}, "film": {"formula": "Cu", "space_group": "Fm-3m", "lattice_lengths_A": [3.569, 3.569, 3.569], "face": "(100)", "cells_in_the_ending": 1, "outer_planes_before_relaxing": "Cu, Cu at 1.8 Å", "note": "The lattice lengths are the unstrained crystal's, and the bare levels the strained film's.", "bare_work_function_eV": 4.63}, "fit": "4 cells of Cu(100) on 1 of Hf₃Ge₂(100), with [001] along [001], in 26.1 Å² and 48 atoms; the film is strained by +3.2% and −0.7% in the plane and −1.5% along its normal", "values": {"work_of_separation_J_per_m2": 3.29, "shortest_distance_across_A": 2.43, "contact_potential_eV": 1.24}, "standard_errors": {}, "definitions": {"work_of_separation_J_per_m2": "The energy to part the interface into two relaxed slabs, with the film still strained.", "shortest_distance_across_A": "The shortest distance between an atom of the substrate and one of the film.", "contact_potential_eV": "The film's work function less the substrate's, on the bare faces that join."}, "search": ["the learned potential PET-MAD, with D3's dispersion, relaxed 32 placings of 2 pairs of endings, and has a work of separation of 3.52 J/m² for this one", "Hf₃Ge₂ ends, before relaxing and in one cell of its face, in Hf, HfGe at 1.1 Å, HfGe at 2.5 Å"], "other_endings": ["in the same DFT with Hf₃Ge₂ ending in HfGe, HfGe at 1.6 Å, Hf at 2.6 Å, which ranks 0.23 J/m² behind: contact potential +0.49 eV and work of separation 3.05 J/m², with a bare work function of 4.15 eV for Hf₃Ge₂ and Cu–Ge nearest across (its joined cell's furthest atom, of Cu, moved 0.28 Å)"], "bonding": "shortest distance across 2.43 Å (Cu–Hf, the film's atom first); contacts within 1.17 times their covalent radii and 0.7 Å of both atoms' shortest: Cu–Hf 38.3 per nm² at 2.43–3.14 Å, Cu–Ge 11.5 per nm² at 2.49–2.63 Å", "structure": {"cell_A": [[3.684, 0.0, 0.0], [0.0, 7.088, 0.0], [0.0, 0.0, 38.4]], "symbols": "Ge Hf Hf Ge Hf Ge Hf Hf Ge Hf Ge Hf Hf Ge Hf Ge Hf Hf Ge Hf Cu Cu Cu Cu Cu Cu Cu Cu Cu Cu Cu Cu Cu Cu Cu Cu Cu Cu Cu Cu Cu Cu Cu Cu Cu Cu Cu Cu", "substrate_atoms": 20, "positions_from_the_learned_potential_A": [[0.0, 2.69, 6.64], [1.84, 4.57, 7.08], [1.84, 1.26, 8.04], [3.68, 6.18, 8.23], [0.0, 3.55, 9.3], [0.0, 0.92, 10.16], [1.84, 5.89, 10.42], [1.84, 2.34, 11.59], [0.0, 4.47, 11.87], [0.0, 0.0, 12.79], [0.0, 2.62, 13.72], [1.84, 4.75, 14.0], [1.84, 1.21, 15.12], [0.0, 6.16, 15.41], [0.0, 3.55, 16.35], [0.0, 0.97, 17.22], [1.84, 5.85, 17.52], [1.85, 2.37, 18.77], [0.0, 4.42, 19.09], [0.0, 0.03, 19.7], [0.01, 2.56, 31.76], [1.85, 2.56, 30.07], [0.01, 2.56, 28.32], [1.85, 2.56, 26.59], [0.01, 2.54, 24.91], [1.85, 2.64, 22.97], [0.0, 2.64, 21.05], [0.01, 6.1, 31.76], [1.85, 6.1, 30.07], [0.01, 6.1, 28.32], [1.85, 6.1, 26.59], [0.01, 6.11, 24.85], [1.85, 6.08, 23.24], [0.01, 6.0, 21.84], [1.85, 4.33, 31.76], [0.01, 4.33, 30.07], [1.85, 4.33, 28.32], [0.01, 4.33, 26.59], [1.85, 4.3, 24.88], [0.0, 4.14, 23.15], [1.85, 4.65, 20.85], [1.85, 0.78, 31.76], [0.01, 0.78, 30.07], [1.85, 0.78, 28.32], [0.01, 0.78, 26.59], [1.85, 0.82, 24.84], [0.0, 0.95, 23.1], [1.84, 0.81, 21.4]], "relaxed_positions_A": [[0.0, 2.69, 6.64], [1.84, 4.57, 7.08], [1.84, 1.26, 8.04], [3.68, 6.18, 8.23], [0.0, 3.55, 9.3], [0.0, 0.92, 10.16], [1.84, 5.89, 10.42], [1.84, 2.34, 11.59], [0.0, 4.47, 11.87], [0.0, 0.0, 12.79], [0.0, 2.62, 13.72], [1.84, 4.75, 14.0], [1.84, 1.21, 15.13], [0.0, 6.16, 15.43], [0.0, 3.57, 16.36], [0.0, 0.96, 17.24], [1.84, 5.86, 17.58], [1.84, 2.37, 18.78], [0.0, 4.42, 19.11], [0.0, 0.08, 19.75], [0.0, 2.52, 31.8], [1.84, 2.52, 30.11], [0.0, 2.52, 28.35], [1.85, 2.52, 26.63], [0.0, 2.5, 24.94], [1.85, 2.65, 23.0], [0.0, 2.67, 21.07], [0.0, 6.06, 31.8], [1.84, 6.06, 30.11], [0.0, 6.06, 28.35], [1.85, 6.06, 26.63], [0.0, 6.09, 24.88], [1.85, 6.04, 23.25], [0.0, 5.96, 21.86], [1.84, 4.29, 31.8], [0.0, 4.29, 30.11], [1.85, 4.29, 28.35], [0.0, 4.29, 26.63], [1.85, 4.27, 24.92], [0.0, 4.15, 23.23], [1.84, 4.84, 20.73], [1.84, 0.75, 31.8], [0.0, 0.75, 30.11], [1.85, 0.75, 28.35], [0.0, 0.75, 26.63], [1.85, 0.8, 24.87], [0.0, 0.93, 23.12], [1.84, 0.81, 21.45]], "largest_force_eV_per_A": 0.051}, "run_times": ["structure search with the learned potential PET-MAD and D3 (48 atoms): 130 s on 16 vCPUs (AMD EPYC).", "r²SCAN+rVV10 relaxation of a slab in our DFT code, 5 runs (20 to 48 atoms): 41 to 188 s each on 16 vCPUs (Intel Xeon).", "r²SCAN+rVV10 single point of a slab in our DFT code, 5 runs (20 to 48 atoms): 40 to 363 s each on 16 vCPUs (Intel Xeon)."]}